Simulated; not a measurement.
{"formula": "La2MnTiO6", "space_group": "P2_1/c", "property": "phonon spectrum", "method": {"name": "harmonic phonons by finite displacements in r²SCAN+U", "program": "The DFT code for the forces and phonopy 4.13 for the interpolation, with our own scripts for the force constants and sums", "known_error": "In our tests of r²SCAN on magnetic insulators, mostly with a U, the highest optical frequency at Γ, without any longitudinal shift, was typically 1% from the measured one and at worst 35% (17 crystals), and the entropy, which lacks the spins' part, up to 22% too low (4)."}, "notes": ["The force constants are from frozen waves at 8 distinct wavevectors, on a superlattice that is at least 11 Å across.", "The LO–TO splitting is from Born charges and ε∞ found by perturbation theory with PBEsol+U, on the crystal as relaxed in PBEsol+U, with a U of 3.9 eV on Mn, so the longitudinal modes and the highest frequency are less sure than the rest.", "The sums over the modes are given whether or not the crystal survives to each temperature, and leave out anharmonicity, thermal expansion and the spins' part.", "An instability between the calculated wavevectors could be missed, as could a weak one to a uniform strain.", "The Debye temperature is that of a Debye spectrum with the same mean frequency, and can lie far from the usual one, which rests on the sound waves.", "The dispersion's lines are in the reciprocal axes of the conventional cell, and run from Γ up to the wave that doubles the primitive cell. A point with * is interpolated, which is least sure for the lowest branches, and can make a real mode imaginary. At ζ = 0 the longitudinal modes have their shift for that direction.", "Wavevectors q are in the reciprocal axes of the conventional cell.", "The remaining notes are on the crystal's structure and ground state.", "In our tests on oxides of divalent Mn or Ni, the gap in r²SCAN with a U was mostly too narrow, by up to 1.8 eV.", "r²SCAN+U can choose the wrong magnetic order, or give one to a crystal that really has none."], "values": {"has_imaginary_modes": false, "highest_frequency_cm-1": 673, "optical_frequencies_at_gamma_cm-1": [84, 97, 98, 99, 104, 123, 129, 143, 144, 154, 155, 158, 159, 163, 169, 178, 192, 203, 206, 211, 217, 223, 234, 237, 244, 279, 280, 284, 287, 303, 313, 321, 342, 348, 353, 355, 366, 372, 408, 414, 419, 422, 439, 442, 443, 448, 453, 465, 477, 488, 491, 501, 511, 540, 588, 661, 672], "frequencies_at_zone_boundary_cm-1": {"q = (1/2, 1/2, 1/2)": [63, 63, 82, 82, 87, 87, 99, 99, 99, 99, 143, 143, 152, 152, 167, 167, 181, 181, 198, 198, 207, 207, 229, 229, 235, 235, 248, 248, 282, 282, 283, 283, 296, 296, 331, 331, 350, 350, 385, 385, 396, 396, 404, 404, 438, 438, 443, 443, 484, 484, 488, 488, 500, 500, 545, 545, 588, 588, 662, 662], "q = (0, 0, 1/2)": [67, 67, 70, 70, 97, 97, 108, 108, 124, 124, 125, 125, 156, 156, 160, 160, 183, 183, 195, 195, 206, 206, 222, 222, 232, 232, 236, 236, 283, 283, 298, 298, 299, 299, 330, 330, 355, 355, 363, 363, 412, 412, 418, 418, 439, 439, 445, 445, 471, 471, 478, 478, 489, 489, 508, 508, 622, 622, 669, 669], "q = (1/2, 1/2, 0)": [72, 72, 82, 82, 88, 88, 93, 93, 111, 111, 117, 117, 170, 170, 173, 173, 193, 193, 196, 196, 212, 212, 217, 217, 241, 241, 244, 244, 272, 272, 295, 295, 310, 310, 317, 317, 353, 353, 383, 383, 388, 388, 399, 399, 442, 442, 445, 445, 478, 478, 480, 480, 520, 520, 527, 527, 602, 602, 664, 664], "q = (0, 1/2, 1/2)": [75, 75, 76, 76, 86, 86, 96, 96, 106, 106, 121, 121, 180, 180, 180, 180, 188, 188, 196, 196, 219, 219, 222, 222, 235, 235, 241, 241, 284, 284, 287, 287, 299, 299, 335, 335, 362, 362, 376, 376, 379, 379, 403, 403, 435, 435, 447, 447, 476, 476, 487, 487, 491, 491, 501, 501, 638, 638, 668, 668], "q = (0, 1/2, 0)": [75, 75, 83, 83, 91, 91, 100, 100, 111, 111, 119, 119, 159, 159, 188, 188, 189, 189, 201, 201, 209, 209, 218, 218, 231, 231, 254, 254, 283, 283, 285, 285, 304, 304, 335, 335, 360, 360, 369, 369, 394, 394, 403, 403, 443, 443, 446, 446, 465, 465, 487, 487, 500, 500, 510, 510, 625, 625, 665, 665], "q = (1/2, 0, 1/2)": [77, 77, 82, 82, 85, 85, 104, 104, 106, 106, 130, 130, 157, 157, 168, 168, 179, 179, 207, 207, 214, 214, 218, 218, 235, 235, 242, 242, 263, 263, 293, 293, 298, 298, 323, 323, 354, 354, 372, 372, 388, 388, 402, 402, 432, 432, 446, 446, 474, 474, 484, 484, 514, 514, 520, 520, 625, 625, 669, 669], "q = (1/2, 0, 0)": [78, 82, 86, 87, 89, 91, 91, 102, 103, 104, 106, 121, 160, 161, 165, 175, 191, 200, 203, 205, 212, 218, 219, 224, 225, 233, 238, 250, 265, 269, 276, 288, 298, 313, 314, 316, 350, 362, 364, 370, 371, 390, 398, 410, 426, 441, 446, 449, 464, 472, 480, 499, 504, 511, 513, 521, 629, 641, 671, 672]}, "dispersion_cm-1": {"(ζ, 0, 0)": {"ζ = 0": [0, 0, 0, 84, 97, 98, 100, 104, 123, 129, 144, 149, 155, 156, 158, 163, 169, 178, 182, 192, 203, 206, 217, 219, 231, 234, 244, 263, 279, 284, 287, 287, 309, 313, 321, 345, 348, 353, 363, 372, 408, 414, 419, 422, 439, 442, 443, 448, 453, 465, 470, 477, 488, 501, 506, 540, 588, 630, 661, 672], "ζ = 1/4*": [47, 57, 82, 91, 91, 91, 97, 101, 109, 117, 123, 136, 160, 166, 166, 172, 178, 180, 188, 193, 205, 215, 217, 227, 228, 231, 242, 255, 271, 278, 288, 300, 301, 309, 315, 329, 338, 355, 363, 366, 393, 402, 403, 416, 426, 443, 445, 462, 466, 466, 476, 482, 495, 509, 512, 521, 616, 632, 667, 672], "ζ = 1/2": [78, 82, 86, 87, 89, 91, 91, 102, 103, 104, 106, 121, 160, 161, 165, 175, 191, 200, 203, 205, 212, 218, 219, 224, 225, 233, 238, 250, 265, 269, 276, 288, 298, 313, 314, 316, 350, 362, 364, 370, 371, 390, 398, 410, 426, 441, 446, 449, 464, 472, 480, 499, 504, 511, 513, 521, 629, 641, 671, 672]}, "(0, ζ, 0)": {"ζ = 0": [0, 0, 0, 84, 97, 98, 99, 104, 123, 129, 143, 144, 154, 155, 158, 159, 169, 173, 185, 192, 206, 211, 214, 223, 226, 237, 244, 278, 280, 284, 287, 297, 303, 313, 321, 342, 348, 355, 366, 372, 397, 414, 419, 422, 439, 442, 443, 443, 453, 458, 465, 486, 491, 501, 511, 539, 588, 627, 661, 672], "ζ = 1/4*": [46, 52, 66, 85, 93, 96, 106, 106, 117, 122, 123, 128, 154, 159, 168, 175, 176, 183, 192, 192, 203, 214, 217, 226, 233, 238, 244, 268, 280, 290, 290, 292, 299, 309, 324, 332, 352, 358, 362, 386, 387, 410, 410, 413, 441, 441, 444, 447, 458, 464, 473, 488, 489, 500, 512, 529, 602, 628, 662, 671], "ζ = 1/2": [75, 75, 83, 83, 91, 91, 100, 100, 111, 111, 119, 119, 159, 159, 188, 188, 189, 189, 201, 201, 209, 209, 218, 218, 231, 231, 254, 254, 283, 283, 285, 285, 304, 304, 335, 335, 360, 360, 369, 369, 394, 394, 403, 403, 443, 443, 446, 446, 465, 465, 487, 487, 500, 500, 510, 510, 625, 625, 665, 665]}, "(0, 0, ζ)": {"ζ = 0": [0, 0, 0, 84, 97, 98, 99, 104, 123, 129, 144, 154, 155, 158, 159, 163, 169, 177, 178, 192, 203, 206, 213, 217, 232, 234, 244, 260, 279, 284, 287, 303, 308, 313, 321, 344, 348, 353, 366, 372, 408, 414, 419, 422, 439, 441, 443, 448, 453, 454, 465, 477, 488, 501, 510, 540, 588, 628, 661, 672], "ζ = 1/4*": [37, 38, 64, 86, 90, 98, 100, 104, 116, 125, 138, 149, 156, 158, 160, 161, 175, 185, 188, 190, 200, 212, 212, 222, 228, 234, 237, 254, 276, 285, 294, 298, 305, 308, 323, 339, 352, 354, 362, 369, 409, 414, 418, 420, 439, 440, 443, 448, 458, 466, 472, 475, 487, 497, 508, 525, 604, 628, 664, 671], "ζ = 1/2": [67, 67, 70, 70, 97, 97, 108, 108, 124, 124, 125, 125, 156, 156, 160, 160, 183, 183, 195, 195, 206, 206, 222, 222, 232, 232, 236, 236, 283, 283, 298, 298, 299, 299, 330, 330, 355, 355, 363, 363, 412, 412, 418, 418, 439, 439, 445, 445, 471, 471, 478, 478, 489, 489, 508, 508, 622, 622, 669, 669]}}, "density_of_states": {"bin_width_cm-1": 40, "percent_of_modes": [0, 4, 12, 4, 11, 11, 6, 8, 5, 7, 6, 8, 8, 2, 0, 3, 3]}, "mean_frequency_cm-1": 302, "mean_frequency_by_element_cm-1": {"La": 126, "Mn": 205, "Ti": 313, "O": 376}, "debye_temperature_of_the_mean_frequency_K": 580, "widest_gap_cm-1": 43, "branch_groups": [{"branches": 56, "range_cm-1": [0, 545], "kinetic_energy_percent": {"O": 58, "La": 21, "Mn": 11, "Ti": 10}}, {"branches": 2, "range_cm-1": [588, 641], "kinetic_energy_percent": {"O": 84, "Ti": 13}}, {"branches": 2, "range_cm-1": [661, 673], "kinetic_energy_percent": {"O": 99}}], "zero_point_energy_meV_per_atom": 56.2, "vibrational_free_energy_meV_per_atom": {"50 K": 56, "100 K": 54, "200 K": 43, "298 K": 24, "600 K": -73, "1000 K": -258}, "vibrational_entropy_J_per_K_mol_atoms": {"50 K": 1.6, "100 K": 5.9, "200 K": 14.9, "298 K": 22.4, "600 K": 38.0, "1000 K": 50.3}, "isochoric_heat_capacity_J_per_K_mol_atoms": {"50 K": 3.6, "100 K": 9.2, "200 K": 16.9, "298 K": 20.4, "600 K": 23.6, "1000 K": 24.4}, "isochoric_specific_heat_at_298_K_J_per_g_K": 0.428, "mean_on_site_force_constant_N_per_m": {"La": 178, "Mn": 151, "Ti": 322, "O": 153}, "rms_displacement_along_one_axis_at_298_K_Å": {"La": 0.076, "Mn": 0.072, "Ti": 0.065, "O": 0.087}, "rms_displacement_along_one_axis_at_0_K_Å": {"La": 0.034, "Mn": 0.041, "Ti": 0.038, "O": 0.059}, "rms_displacement_by_axis_at_298_K_Å": {"La": {"a": 0.076, "b": 0.077, "c": 0.076}, "Mn": {"a": 0.072, "b": 0.073, "c": 0.073}, "Ti": {"a": 0.064, "b": 0.066, "c": 0.064}, "O": {"a": 0.085, "b": 0.088, "c": 0.087}}}, "structure": {"cell": {"a": 5.606, "b": 5.723, "c": 9.736, "beta": 125.04}, "sites": [["La", "4e", 0.259, 0.0447, 0.7492], ["Mn", "2a", 0, 0, 0], ["Ti", "2d", 0.5, 0, 0.5], ["O", "4e", 0.1718, 0.0281, 0.2621], ["O", "4e", 0.2644, 0.6944, 0.0457], ["O", "4e", 0.3576, 0.2181, 0.0502]], "relaxed_in": "r²SCAN+U (U = 1.7 eV on Mn and 1.4 eV on Ti)", "starting_structure": "a calculated one from the Materials Project"}, "ground_state": {"method": "r²SCAN+U", "program": "dft", "energy_above_hull_meV_per_atom": 0, "magnetic_order": "antiferromagnetic"}, "notes_on_the_results": {"notes": ["The optical frequencies at Γ are without the shift of the longitudinal modes, which takes none above the highest.", "The zone's boundary is listed only where a wave doubles the cell. The softest mode there has 82% of its kinetic energy on La.", "The forces are those of its calculated antiferromagnetic order at 0 K."]}, "run_times": {"this_property": ["r²SCAN+U single point, 145 runs (spin-polarised): from 42 s (40 atoms, 48 k-points) to 3.6 min (80 atoms, 24 k-points) on 16 vCPUs (AMD EPYC), summing to 5.3 h.", "PBEsol+U single point (40 atoms, 16 k-points, spin-polarised): 30 s on 4 vCPUs (AMD EPYC).", "PBEsol+U single point (40 atoms, 80 k-points, spin-polarised): 27 s on 16 vCPUs (AMD EPYC).", "PBEsol+U relaxation (40 atoms, 16 k-points, spin-polarised, 5 steps): 23 s on 16 vCPUs (AMD EPYC).", "PBEsol+U single point with band energies, 2 runs (40 atoms, 80 k-points, spin-polarised): 36 s (bands at 12 k-points) and 61 s (bands at 61 k-points) on 16 vCPUs (AMD EPYC).", "PBEsol+U DFPT permittivity and Born charges with their ground state (40 atoms, 32 k-points, further k-points of its own for the field's response, spin-polarised): 2.6 min on 16 vCPUs (AMD EPYC).", "phonopy, phonon spectrum and thermal properties from given force constants (20 atoms): 7 s on 4 vCPUs (AMD EPYC).", "phonopy, phonon density of states from given force constants (20 atoms): 4 s on 4 vCPUs (AMD EPYC).", "phonopy, phonon dispersion from given force constants (20 atoms): 2 s on 4 vCPUs (AMD EPYC).", "Together these used 86 vCPU-hours."]}}